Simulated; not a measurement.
{"formula": "KCaBO3", "space_group": "P6_3/mmc", "property": "refractive index and optical absorption", "method": {"name": "r²SCAN by independent particles, moved to HSE06's gap, without excitons, local fields, phonons or spin–orbit coupling", "program": "dft", "known_error": "In our tests on 54 crystals with direct gaps over 1.2 eV, it missed the refractive index measured below the gap by 3% on average, while Abbe numbers were about a quarter too high, and absorption near the edge was often only half the measured."}, "notes": ["The remaining notes are on the crystal's structure and ground state.", "The gap in r²SCAN is typically 20 to 30% too narrow, by our tests."], "values": {"refractive_index_at_long_wavelengths": 1.63, "electronic_permittivity": 2.67, "refractive_index_at_589_nm": 1.65, "refractive_index_at_589_nm_by_polarisation": {"across c": 1.66, "along c": 1.64}, "birefringence_at_long_wavelengths": 0.021, "birefringence_at_589_nm": 0.022, "abbe_number": 62, "onset_of_direct_absorption_at_1_per_μm_eV": 6.41, "onset_above_band_gap_eV": 1.21, "onset_of_direct_absorption_at_10_per_μm_eV": 7.74, "direct_absorption_at_589_nm_per_μm": 0, "efficiency_of_an_ideal_solar_cell_0.5_μm_thick_by_direct_absorption_percent": 0.0}, "structure": {"cell": {"a": 5.476, "c": 6.213}, "sites": [["K", "2c", "1/3", "2/3", 0.25], ["Ca", "2a", 0, 0, 0], ["B", "2d", "1/3", "2/3", 0.75], ["O", "6h", 0.8129, 0.6258, 0.25]], "relaxed_in": "r²SCAN", "starting_structure": "a calculated one from the Alexandria database"}, "ground_state": {"method": "r²SCAN", "program": "dft", "energy_above_hull_meV_per_atom": 0, "magnetic_order": "none"}, "notes_on_the_results": {"notes": ["Every transition is moved up by 1.11 eV, which makes the least direct gap 5.20 eV, as in HSE06. That is also its band gap.", "The transition across r²SCAN's least direct gap, at Γ, is forbidden or nearly so: its Kane energy 2|p|²/m is under 0.01 eV. The first transition at that point whose mean Kane energy is 1 eV or more lies 1.12 eV higher.", "Direct absorption that is under 1 per μm, but can still matter in a thick piece, begins at the least direct gap of 5.20 eV.", "Some polarisation reaches 1 per μm at 6.36 eV, and at 7.10 eV all of them do, a spread of 0.74 eV. By axis, it is first reached at 6.36 eV across c and 7.10 eV along c.", "Up to 12 eV, the mean ε₂, smoothed by 0.1 eV, has a peak of 5.0 at 9.7 eV.", "The onsets share the error of HSE06's gap. In our tests on crystals other than halides to which it gave 4 to 6 eV, HSE06 missed 14 measured band gaps by 0.4 eV on average, nearly always too narrow, and 28 edges of absorption by as much, either way."]}, "run_times": {"this_property": ["HSE06 single point with band energies (12 atoms, 48 k-points, bands at 1 k-point): 22 s on 16 vCPUs (Intel Xeon).", "r²SCAN single point with independent-particle optics (12 atoms, 5×5×5 k-mesh, 86 bands, k·p interpolation between the k-points): 32 s on 4 vCPUs (Intel Xeon).", "r²SCAN single point with independent-particle optics (12 atoms, 5×5×5 k-mesh, 1 k-point for the optics, 31 empty bands): 8 s on 4 vCPUs (Intel Xeon).", "Together these used 8.5 vCPU-minutes."]}}